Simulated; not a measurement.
{"step": "AlHI* → AlH* + I*", "face": "IrAl(110)", "about": "Part of a network of reactions for the thermal atomic layer deposition of IrAl on itself. The slab was cut from the crystal at rev-vdW-DF2's lattice (a = 3.006 Å), and is 6.5 Å thick, with its lowest 50% of atoms held and Al and Ir outermost. In rev-vdW-DF2 it had the lowest surface energy, by only 1 to 3%, of 8 endings of 5 low-index faces that aren't polar, each in its smallest cell, at chemical potentials midway between those of the film's equilibria with its two neighbouring solids. In rev-vdW-DF2's tests of this slab with Cl, CO and an adatom, a finer k-mesh than the energies' moved an energy of adsorption by up to 0.04 eV (2.2%), a wider cell (where the site was the same) by 0.02 eV (1.0%), and more held layers by 0.08 eV (4.1%), where the percentages are of those energies' mean size.", "method": "Plane-wave PAW DFT in our DFT code. rev-vdW-DF2 made the structures and vibrations, from starts that learned potentials proposed, and r²SCAN+rVV10, optB88-vdW and RPBE are single points on those structures. optB88-vdW is close kin to rev-vdW-DF2, so their agreement shows little, and RPBE has no dispersion, so it binds large fragments too weakly. A star marks what is adsorbed. Each fragment is alone in its cell on a clean face, where a film that grows is crowded and rough. Energies are electronic, with no zero-point energy unless they say so. The slab is Al32Ir32, with its lowest 32 atoms held, in a cell of 1.02 nm² by 22.5 Å, with a dipole correction. Its k-mesh is 2×2 shifted for structures and 3×3 for energies, which are extrapolated from a Gaussian smearing of 0.2 eV. Each energy had a search for lower electronic states. rev-vdW-DF2's also tested for a magnet, and the other methods have spin only where it found one. Wavenumbers are with the slab held still, so by the reduced mass the stretch of a bond to one of its atoms is too low, by up to about half where that atom is much the lighter. Reactants and products are each at their lowest found, and apart, from runs that aren't among those timed here. Atoms count as bonded within 1.22 times the sum of their covalent radii plus 0.1 Å, and hollows of different stacking aren't told apart.", "search": "The learned potential PET-MAD began 18 scans and 40 guesses with the bonds half made, and refined the lowest, which it also tried at 24 other places. Another learned potential climbed from 32 copies of the lowest tops. A saddle from a separate search was tried too. A second search began from a low pose of AlHI* that DFT had relaxed. DFT tried 3 of the lowest paths, and a lower one may exist. Moves between sites and conformers are taken to be faster than the step. One calculator jumped between all these structures, which is the likely cause of any warning on its trajectory's energy.", "known_errors": ["Against 15 barriers of small molecules on Ru, Rh, Ir and NiAl, derived from measurements (three are those of functionals that match molecular beams, one of them RPBE), the mean absolute error was 0.41 eV (46% of the mean size) in rev-vdW-DF2, 0.50 (55%) in r²SCAN+rVV10, 0.35 (39%) in optB88-vdW and 0.16 (18%) in RPBE. On average rev-vdW-DF2 put the 7 from the gas 0.56 eV (77%) too low, the 5 splittings on the surface 0.29 eV (31%) too low and the 3 recombinations 0.28 eV (22%) too high. In rev-vdW-DF2, 29 differences between them of over 0.2 eV (0.87 on average) were 58% off, and 86% had the right sign. So rev-vdW-DF2 missed our pass mark (0.2 eV and 25%, with differences under 50% off and 85% right in sign). RPBE met it. Trends between faces are barely tested. No measured case had a halogen, a precursor or a large ligand, or was on Mo or a silicide.", "In all 26 whole reactions that were checked against tabulated enthalpies (of metal halides, carbonyls and RuO₄), all four methods put the way from the gaseous precursor to the film too far uphill, by a mean 1.6 to 1.9 eV a molecule (47% to 57% of the mean size). Their spread doesn't show this error, and how it's shared among the steps is unknown.", "A random 162 steps were searched again on PET-MAD alone, about three times as hard and from another seed. In rev-vdW-DF2 its top was over 0.1 eV lower (about 14% of a typical barrier) in 24, and that much higher in 11. Only 10 of the lower ones were converged saddles that lead to the products, and those were at most 0.5 eV lower.", "As a test of the program alone, VASP made r²SCAN+rVV10 single points on the same structures for 1099 steps of smaller fragments without spin. Its barriers differed from our DFT code's by a mean 0.004 eV (0.6% of their mean size), and by at most 0.03."], "outcome": "The top is a saddle that was converged on DFT's forces, with a negative curvature along its mode. DFT relaxations from its two sides gave the structures before and after it. Those could stop at 0.05 eV/Å, so either may be a shelf and no true minimum.", "top_above_the_reactants_eV": {"rev-vdW-DF2": 0.69, "r²SCAN+rVV10": 0.78, "optB88-vdW": 0.72, "RPBE": 1.0, "range": "0.31 eV, 39% of their mean size (0.09 eV without RPBE)"}, "reaction_energy_eV": {"rev-vdW-DF2": 0.19, "r²SCAN+rVV10": 0.24, "optB88-vdW": 0.21, "RPBE": 0.48, "range": "0.29 eV, 104% of their mean size (0.05 eV without RPBE)", "signs": "agree"}, "rates": {"about": "By transition-state theory, at kT/h over the highest in free energy of the top and the two sides, with no tunnelling, diffusion or count of equivalent paths. Where two fragments meet, a constant is per site, and is to be multiplied by both coverages. The adsorbate's atoms vibrate harmonically on a rigid slab, with imaginary modes and those under 50 cm⁻¹ raised to that, which understates the entropy of what is loosely bound.", "°C": [200, 300, 400], "forward": {"rev-vdW-DF2_zero_point_change_to_the_top_eV": -0.01, "rev-vdW-DF2_prefactor_over_the_top_at_300_°C_per_s": "1.6e+12", "log10_rate_constant_per_s": {"rev-vdW-DF2": [5.0, 6.3, 7.2], "r²SCAN+rVV10": [4.1, 5.5, 6.5], "optB88-vdW": [4.7, 6.0, 6.9], "RPBE": [1.7, 3.6, 4.9], "range": [3.3, 2.7, 2.3], "range_without_RPBE": [0.9, 0.8, 0.7]}}, "backward": {"rev-vdW-DF2_zero_point_change_to_the_top_eV": 0.0, "rev-vdW-DF2_prefactor_over_the_top_at_300_°C_per_s": "2.2e+12", "log10_rate_constant_per_s": {"rev-vdW-DF2": [7.0, 8.0, 8.6], "r²SCAN+rVV10": [6.7, 7.7, 8.4], "optB88-vdW": [6.9, 7.9, 8.6], "RPBE": [6.8, 7.8, 8.5], "range": [0.3, 0.3, 0.2], "range_without_RPBE": [0.3, 0.3, 0.2]}}}, "in_rev-vdW-DF2": {"apart": {"AlHI*": "Al to 2 Al and 2 Ir; H to 1 Ir", "AlH*": "Al to 2 Al and 2 Ir", "I*": "I to 1 Al and 2 Ir"}, "along_the_path": {"before": {"eV_against_the_top_on_the_structures_mesh": -0.67, "parting_Al1–I3_Å": 2.47, "bonded": "Al to 2 Al and 2 Ir; H to 1 Ir"}, "top": {"eV_against_the_top_on_the_structures_mesh": 0.0, "parting_Al1–I3_Å": 2.77, "bonded": "Al to 1 Al and 2 Ir; H to 1 Ir; I to 1 Al"}, "after": {"eV_against_the_top_on_the_structures_mesh": -0.18, "parting_Al1–I3_Å": 3.73, "bonded": "Al to 2 Al and 2 Ir; H to 1 Ir; I to 1 Al and 2 Ir"}}, "at_the_top": {"bonds_to_the_slab_Å": {"Al1–Ir(s)": [2.4, 2.53], "Al1–Al(s)": [2.7], "H2–Ir(s)": [1.66], "I3–Al(s)": [3.04]}, "own_bonds_Å": {"Al1–H2": 2.01, "Al1–I3": 2.77}, "bader_charge_e": 0.7, "bader_charges_e": {"Al1": 1.52, "H2": -0.28, "I3": -0.54}, "work_function_eV": {"clean": 5.22, "with_it": 4.73}, "d_band_centre_of_the_bonded_atoms_when_clean_eV": -1.69, "largest_move_of_a_slab_atom_Å": 0.26, "wavenumbers_cm-1": "40i 33 80 185 203 227 310 636 1830", "structure_Å": "Al1 0.00 0.00 1.78; H2 -1.47 -1.35 1.54; I3 1.68 -2.03 2.65; Al(s) 1.44 -1.08 -0.23; Ir(s) -1.30 -1.10 -0.09; Ir(s) 0.48 1.38 -0.13"}}, "doubts": ["Some of these results are doubtful; see the notes after them."], "notes_on_the_results": {"doubts": ["AlHI* is 0.65 eV higher in rev-vdW-DF2 in the lowest pose found with no bond past the usual limit."]}, "run_times": ["a search for a fragment's poses with the learned potential PET-MAD (67 atoms): 94 s on 16 vCPUs (AMD EPYC).", "a search for a step's saddles with the learned potential PET-MAD, 2 runs (67 atoms): 318 to 881 s each on 16 vCPUs (AMD EPYC).", "rev-vdW-DF2 search for a saddle and its ends in our DFT code, with the learned potential PET-MAD choosing the steps, 7 runs (67 atoms): 224 to 3,708 s each on 16 vCPUs (AMD EPYC, Intel Xeon).", "rev-vdW-DF2 relaxation of a slab in our DFT code (64 atoms): 18 s on 16 vCPUs (AMD EPYC).", "rev-vdW-DF2 single point on a slab in our DFT code, with a search for lower electronic states, 3 runs (64 to 67 atoms): 18 to 201 s each on 16 vCPUs (AMD EPYC).", "r²SCAN+rVV10 single point on a slab in our DFT code, with a search for lower electronic states, 2 runs (64 to 67 atoms): 67 to 127 s each on 16 vCPUs (AMD EPYC, Intel Xeon).", "optB88-vdW single point on a slab in our DFT code, with a search for lower electronic states, 2 runs (64 to 67 atoms): 24 to 27 s each on 16 vCPUs (AMD EPYC, Intel Xeon).", "RPBE single point on a slab in our DFT code, with a search for lower electronic states, 2 runs (64 to 67 atoms): 18 to 35 s each on 16 vCPUs (AMD EPYC).", "searches for saddles and their ends with a learned potential, and not DFT (67 atoms): 5 s on one shared H100.", "rev-vdW-DF2 force constants of an adsorbate by finite differences in our DFT code (67 atoms): 183 s on 16 vCPUs (AMD EPYC)."]}